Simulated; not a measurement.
{"formula": "Y3AlO6", "space_group": "Cmc2_1", "property": "point defect", "of": {"defect": "Al on Y's site", "site": ["Y", "8b", 0.1927, 0.3941, 0.0447]}, "method": {"name": "r²SCAN supercell at one k-point, searched from several starting structures in PBEsol, relaxed in VASP, given its energies by single points in our DFT code, corrected for its size, and set against HSE06's band edges", "program": "VASP 6.6.1 for the supercells' structures, with our DFT code for their energies, our DFT code for the band edges and the permittivity, and pydefect 0.10.1 for the correction", "known_error": "This sort of defect wasn't checked systematically, but donors' levels deeper than 0.1 eV were 0.4 eV from measured ones on average, and anion vacancies' 0.6 eV; formation energies were 0.5 eV off for Schottky and Frenkel pairs, nearly all in halides, and a like calculation of neutral oxygen vacancies was 0.8 eV off. All those tests but the oxygen vacancies' had VASP's energies for the supercells, and not our DFT code's. The cells weren't relaxed again in our DFT code, which would usually change the energies only slightly. A capture's relaxation and emission peak are more sensitive to that."}, "notes": ["The remaining notes are on the crystal's structure and ground state.", "The gap in r²SCAN is typically 20 to 30% too narrow, by our tests."], "caution": "The crystal's structure or ground state is in some doubt; see the notes after the results.", "structure": {"cell": {"a": 8.818, "b": 11.051, "c": 5.355}, "sites": [["Y", "4a", 0, 0.1032, 0], ["Y", "8b", 0.1927, 0.3941, 0.0447], ["Al", "4a", 0, 0.3056, 0.5813], ["O", "4a", 0, 0.2864, 0.2539], ["O", "4a", 0, 0.4548, 0.7065], ["O", "8b", 0.153, 0.238, 0.7453], ["O", "8b", 0.1605, 0.0157, 0.2738]], "relaxed_in": "r²SCAN", "starting_structure": "a calculated one from the Materials Project"}, "values": {"host_band_gap_eV": 6.08, "stable_charges": [2, 0, -2], "further_charges_may_be_stable": true, "transition_levels": [{"charges": "+2/0", "above_valence_band_eV": 0.97, "below_conduction_band_eV": 5.11}, {"charges": "0/-2", "above_valence_band_eV": 5.43, "below_conduction_band_eV": 0.64}], "formation_energy_with_fermi_level_at_valence_band_top_eV": {"+2": null, "+1": 0.67, "0": 1.6, "-1": 7.15, "-2": 12.47}, "formation_energy_with_fermi_level_in_mid_gap_eV": 1.6, "growth_for_these_energies": {"favours_the_defect": "most", "chemical_potentials_from_elements_at_0_K_eV": {"Al": -6.86, "Y": -8.03}, "in_equilibrium_with": ["the phases into which the crystal would decompose, in its place", "solid Y₂O₃ from the Materials Project", "solid YAlO₃ from the Materials Project"]}}, "ground_state": {"method": "r²SCAN", "program": "our DFT code", "energy_above_hull_meV_per_atom": 15, "magnetic_order": "none"}, "notes_on_the_results": {"notes": ["Charges from +2 to −2 were calculated, in a supercell of 80 atoms whose images lie 10.3 Å apart. There, at one mean-value k-point, away from Γ, VASP relaxed 21 defect structures with PBEsol, and then, with r²SCAN, the best at each charge that the defect held. A relaxation stops, often at its first step in the second functional, once it is predicted to gain under 4 meV more in the first or 8 meV in the second, and that gain is counted. One that runs out of steps may have up to 50 meV left. The size correction (after Kumagai and Oba) uses a static permittivity of 12.8 to 13.7 by axis. Of two sites it is on the one that is lowest at a charge of 0, by 1.00 eV in PBEsol. Its other charges were started only there, and on another site its levels may differ.", "Aligned by the mean electrostatic potential, HSE06's valence-band top lies 0.76 eV below r²SCAN's, and its conduction-band bottom 0.21 eV above r²SCAN's, whose gap is 5.10 eV with the supercell's settings. Unless it is said below, a deep level stays put while those edges move, so its depth changes by that edge's shift.", "The formation energies and levels are from single points in our DFT code with r²SCAN, at the same k-point, on the structures that VASP relaxed: the perfect cell's and the defect's at charges of +2, +1, 0, −1 and −2. The elements' energies are our DFT code's too, as the chemical potentials are. The structures, the spins, the orbitals that decide which states count and the relaxation that follows a capture are VASP's. So are r²SCAN's own gap and band edges above, and the energy by which the perfect crystal traps a carrier, which therefore compares only roughly with the energies here.", "The level (+2/0) takes more than one electron at once, but there the charge +1 lies 0.03 eV higher, so near that a negative U isn't shown. The level (0/−2) takes more than one electron at once (negative U), and there the charge −1 lies 0.11 eV higher.", "At a charge of 0, it has 5 O at 1.82 to 2.02 Å, where Y had 7 O at 2.18 to 2.57 Å (of which 2 O are now 3.14 to 3.32 Å away), and lies 0.5 Å off the site. At a charge of +2, it has 4 O at 1.76 to 1.83 Å, where Y had 7 O at 2.18 to 2.57 Å (of which 3 O are now 2.47 to 3.37 Å away), and lies 0.7 Å off the site, and one O atom has moved 1.2 Å towards the defect's site, and two O have formed a bond of 1.51 Å. At a charge of −2, it has 3 O at 1.83 to 1.89 Å, where Y had 7 O at 2.18 to 2.57 Å (of which 4 O are now 2.89 to 3.39 Å away), and lies 0.6 Å off the site, and one O atom has moved 0.8 Å away from the defect's site.", "These energies put the crystal 15 meV per atom above its competing phases of other formulas, which is within the functional's error, so it is taken as level with them, which narrows the chemical potentials' range or fixes them.", "O₂ is taken as no richer than at 1000 K and 1 bar, and all else is at 0 K. With the Fermi level near enough to the valence-band top its energy is below zero, so it would form until it had pushed the Fermi level back.", "By this method, but for the move of the valence-band top to HSE06's, the last hole at a charge of +2 is bound hardly more deeply, if at all, than one that traps itself in the perfect crystal, which gains 0.62 eV with its self-interaction avoided. So it may belong or pass to the host, and that charge may not be stable. By this method, the last electron at a charge of −2 is bound hardly more deeply, if at all, than one that traps itself in the perfect crystal, which gains 0.61 eV with its self-interaction avoided. So it may belong or pass to the host, and that charge may not be stable. An electron that might trap itself beside it wasn't sought. This Al has its usual valence at a charge of 0, so at −2 the last electrons may be trapped on the host's atoms beside it. This Al has no valence electron left to give once the defect's charge is 0, so at +2 the further holes are on the host's atoms. Only the nearest neighbours are listed, so longer bonds may be left out. HSE06 often makes so wide a gap too narrow, by a few tenths of an eV or, in the widest, by over 2 eV, so levels may lie further from one edge or both than is given, and one just inside the true gap may be missed. The edges' error also passes into the formation energies of charged states, and of those with a shallow or localised carrier.", "With two or more holes, this defect may have a lower structure than the search found, since the atoms around it can then bond or move in more ways than were tried. So the values that this is likeliest to change aren't given, and the others are for the structures that were found.", "The remaining notes are on the crystal's structure and ground state.", "Learned potentials relaxed some other structures of this formula and put them higher, and DFT didn't calculate them, so one may still be lower."]}, "run_times": {"this_property": ["Our DFT code, r²SCAN single point, 7 runs: from 19 s (20 atoms, 48 k-points) to 1.9 min (80 atoms, 1 k-point, spin-polarised, charged cell) on 4 vCPUs (Intel Xeon), summing to 7.9 min.", "Our DFT code, HSE06 single point with band energies (20 atoms, 36 k-points, bands at 5 k-points): 1.9 min on 16 vCPUs (AMD EPYC).", "Our DFT code, r²SCAN single point with band energies (20 atoms, 90 k-points, bands at 4 k-points): 14 s on 4 vCPUs (AMD EPYC 9R45).", "Our DFT code, r²SCAN DFPT Γ-point phonons, permittivity and Born charges with their ground state (20 atoms, 48 k-points, further k-points of its own for the field's response): 39 s on 16 vCPUs (AMD EPYC).", "pydefect, finite-size charge corrections, 22 runs: 2 to 3 s each on 4 vCPUs (Intel Xeon), summing to 46 s.", "Its runs, timed or not, include those on the perfect crystal, and any on an element, but not those behind its hull of competing phases."]}}